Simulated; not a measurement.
{"formula": "AgGaS2", "space_group": "Pna2_1", "property": "point defect", "of": {"defect": "Ga vacancy"}, "method": {"name": "r²SCAN supercell at one k-point, searched from several starting structures in PBEsol, corrected for its size, and set against HSE06's band edges", "program": "VASP 6.6.1, with our DFT code for the band edges and the permittivity, and pydefect 0.10.1 for the correction"}, "notes": ["Charges from +3 to −3 were calculated, in a supercell of 64 atoms whose images lie 12.3 Å apart. There, at one mean-value k-point, away from Γ, VASP relaxed 54 defect structures with PBEsol, and then, with r²SCAN, the best at each charge that the defect held. A relaxation stops, often at its first step in the second functional, once it is predicted to gain under 4 meV more in the first or 8 meV in the second, and that gain is counted. One that runs out of steps may have up to 50 meV left. The size correction (after Kumagai and Oba) uses a static permittivity of 8.7 to 9.1 by axis.", "The remaining notes are on the crystal's structure and ground state.", "r²SCAN puts Cu's and Ag's filled d levels too high, so such a compound's gap is typically 0.6 to 1.1 eV too narrow, and can close."], "caution": "Some of these results are doubtful; see the notes after them.", "structure": {"cell": {"a": 6.631, "b": 8.043, "c": 6.478}, "sites": [["Ag", "4a", 0.0856, 0.1263, 0], ["Ga", "4a", 0.0689, 0.6261, 0.008], ["S", "4a", 0.0589, 0.6083, 0.6545], ["S", "4a", 0.1001, 0.1404, 0.6097]], "relaxed_in": "r²SCAN", "starting_structure": "a guess, made by putting other elements into another crystal's structure, and relaxing or resizing it with learned potentials"}, "values": {"host_band_gap_eV": 2.38, "stable_charges": [2, 1, -1, -2, -3], "further_charges_may_be_stable": true, "transition_levels": [{"charges": "+2/+1", "above_valence_band_eV": 0.27, "below_conduction_band_eV": 2.11}, {"charges": "+1/-1", "above_valence_band_eV": 0.87, "below_conduction_band_eV": 1.52}, {"charges": "-1/-2", "above_valence_band_eV": 1.39, "below_conduction_band_eV": 1.0}, {"charges": "-2/-3", "above_valence_band_eV": 1.75, "below_conduction_band_eV": 0.63}], "formation_energy_with_fermi_level_at_valence_band_top_eV": {"+3": 1.43, "+2": 1.29, "+1": 1.56, "0": 2.75, "-1": 3.29, "-2": 4.68, "-3": 6.43}, "formation_energy_with_fermi_level_in_mid_gap_eV": 2.1, "growth_for_these_energies": {"favours_the_defect": "most", "chemical_potentials_from_elements_at_0_K_eV": {"Ga": -2.28}, "in_equilibrium_with": ["solid AgS₂ (structure by analogy)"]}, "opposite_growth": {"chemical_potentials_from_elements_at_0_K_eV": {"Ga": -0.58}, "in_equilibrium_with": ["elemental Ag", "solid GaS from the Materials Project"], "adds_to_formation_energy_eV": 1.7}, "unpaired_electrons": {"+2": 1, "+1": 0, "-1": 0, "-2": 1, "-3": 0}, "capture_of_a_carrier": {"charge_before": 0, "captures": "hole", "zero_phonon_line_eV": 1.19, "relaxation_energy_eV": 0.82, "mean_phonon_energy_meV": null, "huang_rhys_factor": null, "classical_barrier_to_nonradiative_capture_eV": null, "emission_peak_if_radiative_eV": null, "emission_width_at_300_K_eV": null}}, "ground_state": {"method": "r²SCAN", "program": "our DFT code", "energy_above_hull_meV_per_atom": 0, "magnetic_order": "none"}, "notes_on_the_results": {"notes": ["Aligned by the mean electrostatic potential, HSE06's valence-band top lies 0.48 eV below r²SCAN's, and its conduction-band bottom 0.22 eV above r²SCAN's, whose gap is 1.68 eV with the supercell's settings. Unless it is said below, a deep level stays put while those edges move, so its depth changes by that edge's shift.", "The level (+1/−1) takes more than one electron at once (negative U), and there the charge 0 lies 0.33 eV higher.", "At a charge of −3, its 4 nearest S (at first 2.29 Å away) move about 0.15 Å inwards. At a charge of −2, with one unpaired electron and 36% of the atoms' spin on two S, its 4 nearest S (at first 2.29 Å away) move about 0.1 Å inwards. At a charge of −1, its 4 nearest S (at first 2.29 Å away) move by 0.1 to 0.5 Å inwards, and two S have formed a bond of 2.10 Å. At a charge of +1, one S atom nearby moves 1.9 Å towards the site, and then has 2 S at 2.06 to 2.14 Å. At a charge of +2, with one unpaired electron and 61% of the atoms' spin on two S, one S atom nearby moves 2.2 Å, into the empty site, and then has 2 S at 2.06 Å.", "At a charge of 0 the defect can capture a hole from the valence-band top, which frees 1.19 eV. The atoms then rearrange, by 22.7 amu^½ Å in mass-weighted distance, and give 0.82 eV to phonons, so the emission peaks at 0.37 eV. Of that relaxation, 0.04 eV is the correction for the cell's size, mostly for the ions' polarisation beyond it. The motion and its forces are only those within the cell. An atom moves by 1.5 Å or more, so that distance is too long if a like site lies nearer. By the forces that set off that motion, the phonons' mean energy is 7 meV, and so the Huang–Rhys factor is 109. That makes the band 0.18 eV wide at half its height in the cold, and 0.49 eV at 300 K. The two states' parabolas cross 0.04 eV up, which is the classical barrier to capture without light. Any error in HSE06's gap passes into these energies. This capture is at the level (+1/0), 1.19 eV above the valence-band top and 1.19 eV below the conduction-band bottom. That isn't among the levels above, since the state at a charge of 0 misses being stable by 0.33 eV where it comes nearest. In that state, with one unpaired electron and 31% of the atoms' spin on one S, one S atom nearby moves 1.3 Å, and then has 1 S at 2.05 Å. One pair of parabolas doesn't describe so long a move, so the phonons' energy, the Huang–Rhys factor and the barrier can't be trusted. By these energies so much of what the capture frees goes to phonons that it would hardly give light, so its peak and width are only for information. In our tests in GaN, this method's emission peaks were 0.15 to 0.9 eV too low.", "At a charge of −1 or above, the vacancy's holes can bond the anions around it in many ways. So further starting structures brought those anions together, or moved one towards the empty site. The most promising new structures, if any, were also relaxed in r²SCAN, and count where it finds them clearly lower. A still lower one isn't ruled out. That near the valence-band top, and at so high a charge, (+2/+1) may not lie in the gap at all, given the error of the correction for the cell's size.", "With the Fermi level at the conduction-band bottom, Ag on Ga's site and a distant vacancy of Ag together cost 1.2 eV less, so there this vacancy may turn into such a pair.", "With the Fermi level less than 0.24 eV below the conduction-band bottom its energy is below zero, so it would form until it had pushed the Fermi level back.", "At a charge of +3, where it isn't stable, the last carriers may be the band's own, which only so small a cell holds near the defect. The size correction reaches 2.2 eV, so the energy at a charge of −3 is less sure. The level (+2/+1) lies inside r²SCAN's own valence band, and would leave the gap if it moved with that edge to HSE06's. Only the nearest neighbours are listed, so longer bonds may be left out.", "Another form of this crystal is 3 meV per atom lower, so this one may be unstable to a distortion that this supercell can't hold."], "on_the_method": {"known_error": "This sort of defect wasn't checked systematically, but donors' levels deeper than 0.1 eV were 0.4 eV from measured ones on average, and anion vacancies' 0.6 eV; formation energies were 0.5 eV off for Schottky and Frenkel pairs, nearly all in halides, and a like calculation of neutral oxygen vacancies was 0.8 eV off."}}, "run_times": {"this_property": ["Our DFT code, r²SCAN single point (16 atoms, 36 k-points): 17 s on 4 vCPUs (AMD EPYC).", "Our DFT code, HSE06 single point with band energies (16 atoms, 36 k-points, bands at 1 k-point): 1.8 min on 16 vCPUs (AMD EPYC).", "Our DFT code, r²SCAN single point with band energies (16 atoms, 64 k-points, bands at 4 k-points): 21 s on 4 vCPUs (AMD EPYC).", "Our DFT code, r²SCAN DFPT Γ-point phonons, permittivity and Born charges with their ground state (16 atoms, 48 k-points, further k-points of its own for the field's response): 1.9 min on 16 vCPUs (AMD EPYC).", "pydefect, finite-size charge corrections, 72 runs: 2 s each on 4 vCPUs (Intel Xeon), summing to 2.4 min.", "Its runs, timed or not, include those on the perfect crystal, and any on an element, but not those behind its hull of competing phases."]}}